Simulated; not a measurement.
{"formula": "GdY2Mg3Pd2Ag", "space_group": "Amm2", "property": "electric field gradients and quadrupole couplings", "method": {"name": "r²SCAN", "program": "our DFT code", "known_error": "In our tests on 74 crystals, none a known magnet or with a U, 83 quadrupole couplings lay typically 10% from the measured ones, but small ones can be far off, and in four salts with nearly degenerate d orbitals Fe's Mössbauer splittings were mostly 1.6 to 3 times too large."}, "notes": ["The gradients are for atoms at rest. Vzz is the tensor's principal value of largest size. A coupling is the size of eQVzz/h, for the isotope's tabulated quadrupole moment Q (Stone, IAEA, INDC(NDS)-0833, 2021). A site's number counts its element's sites in the structure's order.", "Spin–orbit coupling is left out, which can move the gradients at and beside Gd. In our tests it moved some heavy elements' by next to nothing, and Bi's in Bi₂Se₃ by over half.", "The gradient at Pd is what is left of large parts that cancel. In our repeats of gradients over 0.3 × 10²¹ V/m² that passed our other checks, our DFT code's and VASP's sizes differed by over a quarter at 3 of 36 sites of Pd and 12 of 55 of Pt.", "The gradient at Gd is less sure than the known error says: in our tests on three metals, Gd's was 0.4 to 1.6 times the measured one.", "The remaining notes are on the crystal's structure and ground state.", "r²SCAN can choose the wrong magnetic order in a metal."], "caution": "Some of these results are doubtful; see the notes after them.", "values": {"sites": {"Gd": {"Vzz_1e21_V_per_m2": 4.7, "asymmetry": 0.49, "isotope": "155Gd", "quadrupole_coupling_size_MHz": 144, "highest_NQR_line_MHz": 75.0}, "Y": {"Vzz_1e21_V_per_m2": 3.31, "asymmetry": 0.52}, "Mg1": {"Vzz_1e21_V_per_m2": 0.14, "asymmetry": 0.29, "Vzz_axis": "along a", "isotope": "25Mg", "quadrupole_coupling_size_MHz": 0.688, "highest_NQR_line_MHz": 0.203}, "Mg2": {"Vzz_1e21_V_per_m2": -0.24, "asymmetry": 0.58, "Vzz_axis": "at 47° to its shortest bond (to Ag)", "isotope": "25Mg", "quadrupole_coupling_size_MHz": 1.16, "highest_NQR_line_MHz": 0.33}, "Pd": {"Vzz_1e21_V_per_m2": 8.62, "asymmetry": 0.25, "isotope": "105Pd", "quadrupole_coupling_size_MHz": 138, "highest_NQR_line_MHz": 40.8}, "Ag": {"Vzz_1e21_V_per_m2": 2.43, "asymmetry": 0.18}}}, "structure": {"cell": {"a": 4.049, "b": 13.093, "c": 7.572}, "sites": [["Gd", "2a", 0, 0, 0], ["Y", "4d", 0, 0.2088, 0.3703], ["Mg", "2b", 0.5, 0, 0.3325], ["Mg", "4e", 0.5, 0.1249, 0.7041], ["Pd", "4e", 0.5, 0.1674, 0.0803], ["Ag", "2a", 0, 0, 0.5796]], "relaxed_in": "r²SCAN", "starting_structure": "a calculated one from the Open Quantum Materials Database"}, "ground_state": {"method": "r²SCAN", "program": "our DFT code", "energy_above_hull_meV_per_atom": 3, "magnetic_order": "antiferromagnetic"}, "notes_on_the_results": {"notes": ["At Mg1, a coarser mesh of k-points changes the gradient by 11%.", "At Gd, Y, Pd and Ag, a coarser mesh of k-points may change the gradient by up to a quarter, or by 0.04 × 10²¹ V/m² where it is small.", "The gradients are those of the magnetic state, whose order, uneven filling of the orbitals or slight distortion can give a site a gradient or an asymmetry that the structure's symmetry forbids. Where it makes a site's atoms differ, the largest is given. Vzz runs from −0.24 to −0.18 at Mg2. An NQR line leaves out the hyperfine field of that order, which would split it."]}, "run_times": {"this_property": ["Our DFT code, r²SCAN single point with electric field gradients, 2 runs (18 atoms, spin-polarised): 4.1 min (240 k-points) and 6.3 min (576 k-points) on 16 vCPUs (Intel Xeon)."]}}